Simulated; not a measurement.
{"material": "Ir(001) on Li₃PO₄(110) (lithiophosphate structure)", "family": "metal films on oxides and halides", "design": {"metal": "Ir(001)", "substrate": "Li3PO4(110)"}, "interface": "Ir(001) on Li₃PO₄(110) (lithiophosphate structure)", "metal_structure": "fcc", "model": "A clean film on a clean face, at 0 K. It is strained to a common cell with at least six of its atoms to a layer, and never to a smaller one or a multiple of that, even where the two lattices match, so it usually meets the face at many different sites. The work of adhesion is the work to part them, or twice the metal's surface energy if that is less. The contact angle follows from it by the Young–Dupré equation.", "method": "r²SCAN+rVV10 with PAW at 450 eV, in the DFT code. The learned potential PET-MAD searched for the face's reconstruction and the film's placing, and DFT relaxed the lowest that it found, with the ceramic's lower half held and the film's outer layers rigid. There is no dipole correction. Each material's crystal and surface energy, and an insulator's band edges, were calculated once beforehand, and aren't among this design's timed runs.", "check_against_measurements": {"summary": "The work of adhesion was compared with published wetting, mostly read at second hand (Harding 1970, Ogino 1973, Li 1992, Gladkikh 2015, and others). Nearly all is of liquid drops, whose works were divided by 0.78, the median ratio of the liquids' measured tensions to the calculated surface energies. On 46 pairs, changes were 0.73 J/m² off, against 0.84 for predicting none, but changes of substrate alone were no better than predicting none, and Fe, Co and Ni on silica came out about 1 J/m² too low. So the least change is supported only for a change of metal. A single contact angle, fitted to all pairs, does better, at 0.60. Pairs that reacted in the laboratory were left out, though some are allowed here, such as Ti on MgO. The angle was not scored, and the height and the barrier are unchecked. Three pairs that were found later, on Y₂O₃ and BaTiO₃, were missed by 0.4 to 0.6 J/m², and leave those figures nearly as they are. Only 16 of the listed crystals were compared, so the rest are unchecked, as are films of Sb, Bi and compounds.", "properties": {"work of adhesion": {"bar": "missed, with an error in a change of 0.73 J/m² where at most 0.45 was allowed, and 73% of signs right where 80% were needed", "least_change_taken_as_resolved": "0.8 J/m²"}}, "failed": {"a work of adhesion's change between two substrates": "an error in a change of 0.68 J/m², against a bar of 0.45 and 0.60 for predicting no change"}}, "work_of_adhesion_J_per_m2": 0.72, "work_to_part_J_per_m2": 0.72, "work_to_part_before_sides_relax_J_per_m2": 0.91, "work_to_part_by_PET_MAD_J_per_m2": 0.24, "given_back_as_sides_relax_J_per_m2": {"film": 0.08, "ceramic": 0.1}, "contact_angle_degrees": 143, "metal_surface_energy_J_per_m2": 3.55, "ceramic_surface_energy_mean_of_both_faces_J_per_m2": 0.68, "first_layer_above_highest_ceramic_atom_angstrom": 2.23, "first_layer_to_nearest_ceramic_atom": {"Ir–Li": {"least_angstrom": 2.51, "mean_angstrom": 2.9, "film_atoms": 15, "film_atoms_near_the_least": 7, "near_means_within_angstrom": 0.35}, "Ir–O": {"least_angstrom": 2.16, "mean_angstrom": 3.02, "film_atoms": 15, "film_atoms_near_the_least": 3, "near_means_within_angstrom": 0.35}, "Ir–P": {"least_angstrom": 3.38, "mean_angstrom": 4.02, "film_atoms": 15, "film_atoms_near_the_least": 3, "near_means_within_angstrom": 0.35}}, "in_the_top_angstrom_of_a_cell_of_the_bare_face": "3 Li and 3 O", "area_angstrom2": 115.2, "film_principal_strains": [0.0653, -0.0192], "angle_as_laid_between_film_shortest_in_plane_bond_and_face_shortest_repeat_degrees": 0.0, "k_mesh": [3, 2, 1], "electron_barrier_with_HSE06_edges_eV": 4.86, "ceramic_HSE06_gap_on_its_mesh_eV": 8.09, "barrier_range_over_the_middle_atoms_eV": 0.38, "barrier_definition": "The bulk's HSE06 conduction edge, lined up on the electrostatic potential at the slab's middle atoms, less the slab's r²SCAN+rVV10 Fermi level. The range is the span of those atoms' line-ups. That span is between single sites of a thin, relaxed slab, and isn't the mean's error. In 173 test designs the innermost atoms alone moved the mean by at most about 0.25 eV.", "bulk_HSE06_and_r2SCAN_edges_seconds_on_16_CPUs": 37, "crystals": ["Li₃PO₄ is indexed in Pmn21, with a = 6.056 Å, b = 5.193 Å, c = 4.814 Å, as DFT relaxed it. It started from the Crystallography Open Database's entry 9012500, which PET-MAD relaxed first."], "structure_relaxed_by_PET_MAD": {"cell_angstrom": [[-7.978, 0.0, 0.0], [0.0, -14.442, 0.0], [0.0, 0.0, 29.691]], "elements": ["Li", "Li", "Li", "O", "O", "O", "Li", "Li", "Li", "O", "O", "O", "Li", "Li", "Li", "O", "O", "O", "P", "P", "P", "O", "O", "O", "O", "O", "O", "P", "P", "P", "O", "O", "O", "Li", "Li", "Li", "O", "O", "O", "Li", "Li", "Li", "O", "O", "O", "Li", "Li", "Li", "Li", "Li", "Li", "O", "O", "O", "Li", "Li", "Li", "O", "O", "O", "Li", "Li", "Li", "O", "O", "O", "P", "P", "P", "O", "O", "O", "O", "O", "O", "P", "P", "P", "O", "O", "O", "Li", "Li", "Li", "O", "O", "O", "Li", "Li", "Li", "O", "O", "O", "Li", "Li", "Li", "Li", "Li", "Li", "O", "O", "O", "Li", "Li", "Li", "O", "O", "O", "Li", "Li", "Li", "O", "O", "O", "P", "P", "P", "O", "O", "O", "O", "O", "O", "P", "P", "P", "O", "O", "O", "Li", "Li", "Li", "O", "O", "O", "Li", "Li", "Li", "O", "O", "O", "Li", "Li", "Li", "Ir", "Ir", "Ir", "Ir", "Ir", "Ir", "Ir", "Ir", "Ir", "Ir", "Ir", "Ir", "Ir", "Ir", "Ir", "Ir", "Ir", "Ir", "Ir", "Ir", "Ir", "Ir", "Ir", "Ir", "Ir", "Ir", "Ir", "Ir", "Ir", "Ir", "Ir", "Ir", "Ir", "Ir", "Ir", "Ir", "Ir", "Ir", "Ir", "Ir", "Ir", "Ir", "Ir", "Ir", "Ir", "Ir", "Ir", "Ir", "Ir", "Ir", "Ir", "Ir", "Ir", "Ir", "Ir", "Ir", "Ir", "Ir", "Ir", "Ir"], "positions_angstrom": [[-0.429, -7.266, 5.5], [-0.429, -2.452, 5.5], [-0.429, -12.08, 5.5], [-0.697, -9.132, 5.542], [-0.697, -4.318, 5.542], [-0.697, -13.947, 5.542], [-6.888, -4.865, 5.764], [-6.888, -0.051, 5.764], [-6.888, -9.679, 5.764], [-6.638, -6.725, 5.896], [-6.638, -1.911, 5.896], [-6.638, -11.539, 5.896], [-3.347, -7.255, 6.387], [-3.347, -2.441, 6.387], [-3.347, -12.069, 6.387], [-3.081, -9.1, 6.429], [-3.081, -4.286, 6.429], [-3.081, -13.914, 6.429], [-1.663, -4.824, 6.629], [-1.663, -0.01, 6.629], [-1.663, -9.638, 6.629], [-1.699, -6.38, 6.589], [-1.699, -1.566, 6.589], [-1.699, -11.194, 6.589], [-6.134, -8.795, 7.226], [-6.134, -3.981, 7.226], [-6.134, -13.609, 7.226], [-6.155, -7.252, 7.259], [-6.155, -2.438, 7.259], [-6.155, -12.066, 7.259], [-4.726, -6.739, 7.559], [-4.726, -1.925, 7.559], [-4.726, -11.553, 7.559], [-4.468, -4.806, 7.633], [-4.468, -14.434, 7.633], [-4.468, -9.62, 7.633], [-1.143, -9.196, 8.03], [-1.143, -4.382, 8.03], [-1.143, -14.011, 8.03], [-1.027, -7.213, 8.252], [-1.027, -2.399, 8.252], [-1.027, -12.027, 8.252], [-7.118, -6.779, 8.376], [-7.118, -1.965, 8.376], [-7.118, -11.593, 8.376], [-7.283, -4.808, 8.583], [-7.283, -14.436, 8.583], [-7.283, -9.622, 8.583], [-3.927, -7.223, 9.32], [-3.927, -2.409, 9.32], [-3.927, -12.037, 9.32], [-4.097, -9.18, 9.508], [-4.097, -4.366, 9.508], [-4.097, -13.994, 9.508], [-2.206, -4.82, 9.596], [-2.206, -0.006, 9.596], [-2.206, -9.634, 9.596], [-2.061, -6.758, 9.834], [-2.061, -1.944, 9.834], [-2.061, -11.572, 9.834], [-6.733, -7.229, 10.225], [-6.733, -2.415, 10.225], [-6.733, -12.043, 10.225], [-6.485, -9.16, 10.342], [-6.485, -4.346, 10.342], [-6.485, -13.974, 10.342], [-5.052, -4.86, 10.616], [-5.052, -0.046, 10.616], [-5.052, -9.674, 10.616], [-5.071, -6.403, 10.638], [-5.071, -1.589, 10.638], [-5.071, -11.217, 10.638], [-1.561, -8.82, 11.19], [-1.556, -3.996, 11.182], [-1.555, -13.623, 11.195], [-1.576, -7.278, 11.209], [-1.574, -2.456, 11.209], [-1.575, -12.082, 11.214], [-0.14, -6.773, 11.484], [-0.142, -1.938, 11.485], [-0.143, -11.566, 11.497], [-7.88, -4.847, 11.555], [-7.87, -0.008, 11.601], [-7.872, -9.635, 11.609], [-4.571, -9.168, 12.003], [-4.562, -4.348, 11.992], [-4.566, -13.976, 11.997], [-4.405, -7.231, 12.23], [-4.408, -2.414, 12.224], [-4.412, -12.033, 12.232], [-2.525, -6.788, 12.324], [-2.528, -1.963, 12.321], [-2.524, -11.594, 12.334], [-2.702, -4.826, 12.512], [-2.695, -0.002, 12.535], [-2.698, -9.634, 12.535], [-7.306, -7.231, 13.24], [-7.304, -2.447, 13.212], [-7.322, -12.009, 13.259], [-7.488, -9.193, 13.473], [-7.461, -4.41, 13.358], [-7.469, -13.983, 13.457], [-5.574, -4.859, 13.519], [-5.573, -14.438, 13.554], [-5.579, -9.592, 13.596], [-5.467, -6.785, 13.838], [-5.491, -1.95, 13.848], [-5.478, -11.578, 13.851], [-2.101, -7.228, 14.191], [-2.11, -2.44, 14.167], [-2.103, -12.024, 14.217], [-1.906, -9.174, 14.315], [-1.872, -4.367, 14.231], [-1.874, -13.972, 14.32], [-0.434, -4.863, 14.494], [-0.448, -0.064, 14.556], [-0.468, -9.651, 14.601], [-0.438, -6.404, 14.579], [-0.456, -1.603, 14.547], [-0.444, -11.194, 14.671], [-4.928, -8.754, 15.281], [-4.785, -4.042, 15.077], [-4.855, -13.621, 15.188], [-4.885, -7.21, 15.209], [-4.856, -2.508, 15.145], [-4.878, -12.08, 15.184], [-3.465, -6.709, 15.388], [-3.484, -1.901, 15.369], [-3.495, -11.501, 15.409], [-3.132, -4.867, 15.617], [-3.184, -0.053, 15.655], [-3.23, -9.618, 15.68], [-7.938, -9.06, 15.94], [-7.895, -4.288, 15.815], [-7.889, -14.037, 15.932], [-7.711, -7.166, 16.166], [-7.765, -2.444, 16.089], [-7.724, -12.155, 16.129], [-5.826, -6.581, 16.313], [-5.83, -2.15, 16.336], [-5.86, -11.586, 16.322], [-6.147, -4.673, 16.243], [-6.112, -0.157, 16.226], [-6.204, -9.682, 16.326], [-10.958, -23.258, 18.622], [-10.886, -20.347, 18.592], [-10.888, -17.478, 18.586], [-10.959, -14.574, 18.634], [-10.881, -26.134, 18.583], [-8.289, -23.244, 18.538], [-8.322, -20.373, 18.612], [-8.318, -17.458, 18.639], [-8.285, -14.608, 18.537], [-8.321, -26.128, 18.654], [-13.552, -23.261, 18.677], [-13.565, -20.44, 18.455], [-13.581, -17.44, 18.452], [-13.549, -14.562, 18.697], [-13.595, -26.156, 18.476], [-12.27, -24.749, 20.39], [-12.251, -21.746, 20.414], [-12.314, -18.91, 20.302], [-12.255, -16.086, 20.408], [-12.27, -13.048, 20.39], [-9.613, -24.656, 20.419], [-9.588, -21.831, 20.398], [-9.629, -18.916, 20.432], [-9.59, -15.986, 20.4], [-9.607, -13.157, 20.413], [-6.945, -24.699, 20.382], [-6.945, -21.796, 20.38], [-6.924, -18.919, 20.325], [-6.945, -16.023, 20.386], [-6.946, -13.108, 20.379], [-10.934, -23.244, 22.274], [-10.934, -20.356, 22.274], [-10.934, -17.467, 22.274], [-10.934, -14.579, 22.274], [-10.934, -26.132, 22.274], [-8.274, -23.244, 22.274], [-8.274, -20.356, 22.274], [-8.274, -17.467, 22.274], [-8.274, -14.579, 22.274], [-8.274, -26.132, 22.274], [-13.593, -23.244, 22.274], [-13.593, -20.356, 22.274], [-13.593, -17.467, 22.274], [-13.593, -14.579, 22.274], [-13.593, -26.132, 22.274], [-12.263, -24.688, 24.192], [-12.263, -21.8, 24.192], [-12.263, -18.911, 24.192], [-12.263, -16.023, 24.192], [-12.263, -13.134, 24.192], [-9.604, -24.688, 24.192], [-9.604, -21.8, 24.192], [-9.604, -18.911, 24.192], [-9.604, -16.023, 24.192], [-9.604, -13.134, 24.192], [-6.945, -24.688, 24.192], [-6.945, -21.8, 24.192], [-6.945, -18.911, 24.192], [-6.945, -16.023, 24.192], [-6.945, -13.134, 24.192]]}, "structure_relaxed_by_DFT": {"cell_angstrom": [[-7.978, 0.0, 0.0], [0.0, -14.442, 0.0], [0.0, 0.0, 29.691]], "elements": ["Li", "Li", "Li", "O", "O", "O", "Li", "Li", "Li", "O", "O", "O", "Li", "Li", "Li", "O", "O", "O", "P", "P", "P", "O", "O", "O", "O", "O", "O", "P", "P", "P", "O", "O", "O", "Li", "Li", "Li", "O", "O", "O", "Li", "Li", "Li", "O", "O", "O", "Li", "Li", "Li", "Li", "Li", "Li", "O", "O", "O", "Li", "Li", "Li", "O", "O", "O", "Li", "Li", "Li", "O", "O", "O", "P", "P", "P", "O", "O", "O", "O", "O", "O", "P", "P", "P", "O", "O", "O", "Li", "Li", "Li", "O", "O", "O", "Li", "Li", "Li", "O", "O", "O", "Li", "Li", "Li", "Li", "Li", "Li", "O", "O", "O", "Li", "Li", "Li", "O", "O", "O", "Li", "Li", "Li", "O", "O", "O", "P", "P", "P", "O", "O", "O", "O", "O", "O", "P", "P", "P", "O", "O", "O", "Li", "Li", "Li", "O", "O", "O", "Li", "Li", "Li", "O", "O", "O", "Li", "Li", "Li", "Ir", "Ir", "Ir", "Ir", "Ir", "Ir", "Ir", "Ir", "Ir", "Ir", "Ir", "Ir", "Ir", "Ir", "Ir", "Ir", "Ir", "Ir", "Ir", "Ir", "Ir", "Ir", "Ir", "Ir", "Ir", "Ir", "Ir", "Ir", "Ir", "Ir", "Ir", "Ir", "Ir", "Ir", "Ir", "Ir", "Ir", "Ir", "Ir", "Ir", "Ir", "Ir", "Ir", "Ir", "Ir", "Ir", "Ir", "Ir", "Ir", "Ir", "Ir", "Ir", "Ir", "Ir", "Ir", "Ir", "Ir", "Ir", "Ir", "Ir"], "positions_angstrom": [[-0.429, -7.266, 5.5], [-0.429, -2.452, 5.5], [-0.429, -12.08, 5.5], [-0.697, -9.132, 5.542], [-0.697, -4.318, 5.542], [-0.697, -13.947, 5.542], [-6.888, -4.865, 5.764], [-6.888, -0.051, 5.764], [-6.888, -9.679, 5.764], [-6.638, -6.725, 5.896], [-6.638, -1.911, 5.896], [-6.638, -11.539, 5.896], [-3.347, -7.255, 6.387], [-3.347, -2.441, 6.387], [-3.347, -12.069, 6.387], [-3.081, -9.1, 6.429], [-3.081, -4.286, 6.429], [-3.081, -13.914, 6.429], [-1.663, -4.824, 6.629], [-1.663, -0.01, 6.629], [-1.663, -9.638, 6.629], [-1.699, -6.38, 6.589], [-1.699, -1.566, 6.589], [-1.699, -11.194, 6.589], [-6.134, -8.795, 7.226], [-6.134, -3.981, 7.226], [-6.134, -13.609, 7.226], [-6.155, -7.252, 7.259], [-6.155, -2.438, 7.259], [-6.155, -12.066, 7.259], [-4.726, -6.739, 7.559], [-4.726, -1.925, 7.559], [-4.726, -11.553, 7.559], [-4.468, -4.806, 7.633], [-4.468, -14.434, 7.633], [-4.468, -9.62, 7.633], [-1.143, -9.196, 8.03], [-1.143, -4.382, 8.03], [-1.143, -14.011, 8.03], [-1.027, -7.213, 8.252], [-1.027, -2.399, 8.252], [-1.027, -12.027, 8.252], [-7.118, -6.779, 8.376], [-7.118, -1.965, 8.376], [-7.118, -11.593, 8.376], [-7.283, -4.808, 8.583], [-7.283, -14.436, 8.583], [-7.283, -9.622, 8.583], [-3.927, -7.223, 9.32], [-3.927, -2.409, 9.32], [-3.927, -12.037, 9.32], [-4.097, -9.18, 9.508], [-4.097, -4.366, 9.508], [-4.097, -13.994, 9.508], [-2.206, -4.82, 9.596], [-2.206, -0.006, 9.596], [-2.206, -9.634, 9.596], [-2.061, -6.758, 9.834], [-2.061, -1.944, 9.834], [-2.061, -11.572, 9.834], [-6.733, -7.229, 10.225], [-6.733, -2.415, 10.225], [-6.733, -12.043, 10.225], [-6.485, -9.16, 10.342], [-6.485, -4.346, 10.342], [-6.485, -13.974, 10.342], [-5.052, -4.86, 10.616], [-5.052, -0.046, 10.616], [-5.052, -9.674, 10.616], [-5.071, -6.403, 10.638], [-5.071, -1.589, 10.638], [-5.071, -11.217, 10.638], [-1.558, -8.819, 11.196], [-1.556, -3.995, 11.188], [-1.555, -13.621, 11.201], [-1.574, -7.276, 11.21], [-1.573, -2.453, 11.209], [-1.573, -12.078, 11.215], [-0.139, -6.768, 11.486], [-0.141, -1.934, 11.485], [-0.14, -11.562, 11.5], [-7.878, -4.839, 11.564], [-7.869, -0.003, 11.603], [-7.868, -9.629, 11.619], [-4.57, -9.165, 12.003], [-4.56, -4.345, 11.991], [-4.564, -13.973, 11.997], [-4.401, -7.228, 12.228], [-4.404, -2.412, 12.222], [-4.404, -12.03, 12.227], [-2.523, -6.785, 12.328], [-2.526, -1.957, 12.323], [-2.519, -11.587, 12.34], [-2.704, -4.825, 12.52], [-2.697, 0.002, 12.544], [-2.697, -9.628, 12.547], [-7.295, -7.226, 13.242], [-7.294, -2.444, 13.207], [-7.309, -12.005, 13.263], [-7.48, -9.181, 13.496], [-7.45, -4.396, 13.374], [-7.462, -13.975, 13.464], [-5.568, -4.854, 13.519], [-5.566, -14.439, 13.549], [-5.564, -9.578, 13.608], [-5.445, -6.776, 13.839], [-5.475, -1.939, 13.842], [-5.446, -11.563, 13.846], [-2.096, -7.22, 14.202], [-2.106, -2.435, 14.168], [-2.096, -12.022, 14.229], [-1.899, -9.166, 14.339], [-1.866, -4.358, 14.23], [-1.866, -13.968, 14.329], [-0.431, -4.854, 14.503], [-0.44, -0.066, 14.559], [-0.462, -9.645, 14.621], [-0.429, -6.397, 14.573], [-0.447, -1.604, 14.537], [-0.434, -11.189, 14.679], [-4.912, -8.738, 15.289], [-4.776, -4.038, 15.058], [-4.842, -13.624, 15.165], [-4.868, -7.194, 15.215], [-4.848, -2.505, 15.139], [-4.865, -12.084, 15.18], [-3.451, -6.686, 15.408], [-3.475, -1.902, 15.379], [-3.481, -11.508, 15.438], [-3.12, -4.829, 15.63], [-3.174, -0.046, 15.674], [-3.216, -9.618, 15.722], [-7.924, -9.053, 15.963], [-7.902, -4.282, 15.832], [-7.874, -14.048, 15.938], [-7.706, -7.155, 16.146], [-7.771, -2.423, 16.087], [-7.732, -12.169, 16.13], [-5.826, -6.555, 16.3], [-5.836, -2.152, 16.319], [-5.865, -11.597, 16.298], [-6.143, -4.658, 16.22], [-6.091, -0.158, 16.214], [-6.184, -9.694, 16.315], [-10.965, -23.271, 18.595], [-10.906, -20.352, 18.538], [-10.908, -17.498, 18.536], [-10.966, -14.572, 18.605], [-10.904, -26.13, 18.521], [-8.289, -23.243, 18.478], [-8.315, -20.398, 18.571], [-8.317, -17.448, 18.596], [-8.282, -14.612, 18.491], [-8.323, -26.128, 18.616], [-13.566, -23.26, 18.651], [-13.591, -20.458, 18.431], [-13.604, -17.43, 18.433], [-13.562, -14.561, 18.677], [-13.627, -26.143, 18.443], [-12.281, -24.776, 20.319], [-12.262, -21.727, 20.348], [-12.306, -18.919, 20.246], [-12.265, -16.126, 20.338], [-12.276, -13.036, 20.322], [-9.616, -24.664, 20.349], [-9.597, -21.846, 20.324], [-9.631, -18.933, 20.349], [-9.601, -15.989, 20.326], [-9.609, -13.16, 20.342], [-6.953, -24.71, 20.321], [-6.956, -21.798, 20.318], [-6.926, -18.93, 20.258], [-6.956, -16.039, 20.319], [-6.953, -13.099, 20.317], [-10.941, -23.25, 22.215], [-10.941, -20.362, 22.215], [-10.941, -17.473, 22.215], [-10.941, -14.585, 22.215], [-10.941, -26.139, 22.215], [-8.281, -23.25, 22.215], [-8.281, -20.362, 22.215], [-8.281, -17.473, 22.215], [-8.281, -14.585, 22.215], [-8.281, -26.139, 22.215], [-13.6, -23.25, 22.215], [-13.6, -20.362, 22.215], [-13.6, -17.473, 22.215], [-13.6, -14.585, 22.215], [-13.6, -26.139, 22.215], [-12.27, -24.694, 24.132], [-12.27, -21.806, 24.132], [-12.27, -18.917, 24.132], [-12.27, -16.029, 24.132], [-12.27, -13.14, 24.132], [-9.611, -24.694, 24.132], [-9.611, -21.806, 24.132], [-9.611, -18.917, 24.132], [-9.611, -16.029, 24.132], [-9.611, -13.14, 24.132], [-6.952, -24.694, 24.132], [-6.952, -21.806, 24.132], [-6.952, -18.917, 24.132], [-6.952, -16.029, 24.132], [-6.952, -13.14, 24.132]]}, "run_times": ["search of a film's placings with PET-MAD (204 atoms): 204 s on 16 vCPUs (AMD EPYC).", "r²SCAN+rVV10 relaxation of a slab, 5 runs (60 to 204 atoms): 65 to 302 s each on 16 vCPUs (AMD EPYC).", "r²SCAN+rVV10 levels of a slab (204 atoms): 189 s on 16 vCPUs (AMD EPYC)."]}